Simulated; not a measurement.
{"formula": "RbCoAsCl6", "space_group": "C2", "property": "band gap", "method": {"name": "HSE06, without phonons or spin–orbit coupling", "program": "dft", "known_error": "In our tests on 44 magnetic insulators of 3d metals, HSE06 missed the measured gap, mostly an edge of absorption, by 0.7 eV on average, and was usually too wide."}, "notes": ["HSE06's band edges were sought on its k-mesh, at points where the ground state's bands lie at or near their edges, and where its own levels pointed to a narrower gap. So a place that symmetry doesn't fix is usually taken from those bands, and is only rough.", "Excitations within a partly filled d shell can absorb light far below this gap.", "Coordinates of k are in the reciprocal axes of the conventional cell.", "The remaining notes are on the crystal's structure and ground state.", "The crystal's structure is within 0.1 Å of space group P312.", "r²SCAN+U+rVV10 can choose the wrong magnetic order, or give one to a crystal that really has none.", "With a U, an order of the d orbitals can distort a crystal far more than it really does."], "caution": "The crystal's structure or ground state is in some doubt; see the notes after the results.", "structure": {"cell": {"a": 6.376, "b": 11.092, "c": 7.264, "beta": 90.11}, "sites": [["Rb", "2a", 0, 0, 0], ["Co", "2b", 0, 0.667, 0.5], ["As", "2b", 0, 0.3338, 0.5], ["Cl", "4c", 0.1275, 0.5031, 0.6973], ["Cl", "4c", 0.178, 0.8152, 0.6944], ["Cl", "4c", 0.1882, 0.1824, 0.6956]], "relaxed_in": "r²SCAN+U+rVV10 (U = 2.3 eV on Co)", "starting_structure": "a calculated one from the Alexandria database"}, "values": {"band_gap_eV": 3.73, "gap_type": "direct", "valence_top_at": "near k = (0.2, 0, −0.5)", "conduction_bottom_at": "near k = (0.2, 0, −0.5)", "least_direct_gap_eV": 3.73, "sizes_of_the_largest_moments_within_atomic_spheres_μB": {"Co": 2.69}}, "ground_state": {"method": "r²SCAN+U+rVV10", "program": "dft", "energy_above_hull_meV_per_atom": 70, "band_gap_eV": 2.83, "magnetic_order": "ferromagnetic", "kind_of_order_is_decided_in_this_method": false}, "notes_on_the_results": {"notes": ["Both edges belong to the minority spin.", "The remaining notes are on the crystal's structure and ground state.", "The crystal's relaxation began in space group P312 with 9 atoms in the primitive cell, and didn't keep that symmetry.", "The magnetic order is undecided, since the lowest states are too close to rank with confidence.", "The gap depends on the order: in r²SCAN+U+rVV10 and on the same k-points, another state, with opposed spins and no net moment, has a gap that is 0.07 eV wider."]}, "run_times": {"this_property": ["HSE06 single point with band energies (9 atoms, 36 k-points, bands at 6 k-points, spin-polarised): 96 s on 16 vCPUs (Intel Xeon)."]}}